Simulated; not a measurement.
{"material": "Hf0.5Zr0.5O2 with In on 12.5% of the cation sites and Nb on 12.5% of the cation sites, stress-free", "series": ["Hf0.5Zr0.5O2 with 4 X on cation sites and 4 Nb on cation sites, in a cell of 32 formula units, stress-free: the element X changes", "Hf0.5Zr0.5O2 with n In on cation sites and n Nb on cation sites, in a cell of 32 formula units, stress-free: the number n changes", "Fluorite oxides with 4 In on cation sites and 4 Nb on cation sites, in a cell of 32 formula units, stress-free: the host changes"], "method": "Plane-wave PAW DFT in our DFT code, with static nuclei, in a neutral periodic cell of 32 formula units, Hf12Zr12In4Nb4O64. Structures were searched with the learned potential PET-MAD, which also proposed the steps, and relaxed on r²SCAN+rVV10's forces at the k-point (¼, ¼, ¼). Values in r²SCAN, PBEsol and LDA are each relaxed again in that functional, on its own lattice, and HSE06's are single points on the r²SCAN+rVV10 structures. Energies, gaps and charges are taken on four k-points that include Γ, after a search for lower electronic states, which also tries spin in the main method, and in the others if the gap is narrow. A gap is between the last filled and the first empty level there, a defect's included. The smooth cutoff is centred at 570 eV, or 510 eV in HSE06. The cell's edges are free and its angles held. The polar phase's long axis is a, its polar and spacer layers alternate along b, and its polar axis is c. Space groups are those of the pure oxides. The starting state was tested for a plateau by relaxing its atoms further, towards 0.001 eV/Å, and then its cell if they moved, and any fall of over 0.5 meV per formula unit was kept. The reversed states and any minimum on a route weren't tested so. The cations are in one fixed quasi-random arrangement. Coordinations are Hoppe's effective ones, with their weighted bond lengths. The dopants' and vacancies' sites aren't searched again in the reversed state, so it can differ in energy. Uniform reversal is a climbing elastic band on which the rows of anions along c are held in step, as is the ions' net shift along a and b. The atoms are otherwise free. A barrier is its top over the starting state. That top wasn't tested for a second unstable direction, so a lower way may lie beside it. The polarisation is half the charge that a reversal moves along c, by Berry phases. Those phases, and the images' and the reversed state's energies, are at (¼, ¼, ¼). The steepest slope is the field along c at which the band's own path would run downhill throughout. Nothing is relaxed in a field, so it only estimates the intrinsic coercive field. Real films switch by nuclei and moving walls, at lower fields. The free path holds no atoms, and its barrier depends on the cell's size. It was searched with PET-MAD, on which its way between the saddles rests. The other methods have only the saddle that is highest in the main one.", "known_errors": ["The checks against measurements give mean differences, for r²SCAN+rVV10 unless another method is named. Our marks were set beforehand. A value's is in brackets, and changes between compositions or stresses have to be within 50% of their size, with 80% going the right way.", "The polarisation by the tetragonal route, against spontaneous ones inferred from Y-doped HfO2 films: 12% off on 3 values (mark 20%). This met our marks.", "That polarisation, against √3 times the remanent one of (111) HfO2 films with Ce, Y or Zr: 2.1 times as large on 5 values (mark 20%); the changes are 46% off; 2 of 2 go the right way. This missed our marks. A remanent value counts only the part of a film that is polar and switches.", "The steepest slope of a uniform reversal's energy against its polarisation, on the route where it's least, against the coercive fields along c of (111) HfO2 films with Ce, Y or Zr: 7.7 times as large on 5 values (mark 50%). This missed our marks. Films switch by nuclei and moving walls.", "Barriers have no measured values. Other dopants weren't checked, nor the effects of vacancies or strain.", "VASP's r²SCAN+rVV10 differs by 4% on 22 barriers (of 74 meV per formula unit on average).", "In undoped crystals, on 24 barriers (of 106 meV per formula unit on average), the differences from the RPA are 5% for r²SCAN+rVV10, 7% for r²SCAN, 5% for PBEsol, 9% for LDA and 12% for HSE06.", "The free path is searched twice, the second time harder, and the lower sound one is kept. ", "Our DFT code warns that the Berry phases' mesh is coarse, but 2×2×4 k-points changed 15 polarisations by 0.3% at most.", "Another quasi-random arrangement of the dopants changed 48 uniform barriers by 11% on average, and 37 meV per formula unit at most."], "starting_state": {"r²SCAN+rVV10": {"a_b_c_A": [5.255, 5.024, 5.063], "volume_per_cation_site_A3": 33.42, "by_element": {"In": {"coordination": 6.5, "bond_A": 2.192, "bader_charge_e": 2.03}, "Hf": {"coordination": 6.7, "bond_A": 2.13, "bader_charge_e": 2.73}, "Zr": {"coordination": 6.7, "bond_A": 2.142, "bader_charge_e": 2.69}, "Nb": {"coordination": 6.3, "bond_A": 2.038, "bader_charge_e": 2.88}, "O": {"coordination": 3.3, "bond_A": 2.124, "bader_charge_e": -1.32}}, "mean_anion_shifts_from_fluorite_A": {"tetragonal_along_a": 0.365, "polar_along_c": 0.283, "antipolar_along_c": 0.287}}, "gap_eV": {"r²SCAN+rVV10": 3.48, "HSE06": 4.59}}, "uniform_reversal": {"by the tetragonal structure": {"motion": "The threefold oxygens go back through their fluorite sites, and the same layers end polar.", "barrier_meV_per_formula_unit": {"r²SCAN+rVV10": 49.9, "r²SCAN": 46.9, "PBEsol": 48.4, "LDA": 48.4, "HSE06": 43.5}, "polarisation_uC_per_cm2": {"r²SCAN+rVV10": 53.4, "r²SCAN": 50.2, "PBEsol": 53.4, "LDA": 56.4}, "steepest_slope_as_a_field_there_and_back_MV_per_cm": {"r²SCAN+rVV10": [9.5, 12.9], "r²SCAN": [8.1, 12.5], "PBEsol": [9.2, 12.6], "LDA": [10.9, 13.0]}, "reversed_state's_energy_meV_per_formula_unit": {"r²SCAN+rVV10": -1.2, "r²SCAN": -1.1, "PBEsol": -0.8, "LDA": -1.0}, "r²SCAN+rVV10": {"tetragonal_minimum": "yes", "anions'_mean_travel_against_the_cations_A": 0.566, "effective_charge_of_an_anion_over_that_travel_e": -1.97, "images": {"charge_switched_uC_per_cm2": [0.0, 6.7, 13.8, 22.1, 32.6, 38.4, 47.0, 61.5, 75.1, 82.8, 90.7, 98.5, 106.7], "energy_meV_per_formula_unit": [0.0, 5.8, 19.0, 33.4, 40.2, 39.1, 36.5, 41.4, 49.8, 44.8, 28.0, 7.9, -1.2], "largest_force_left_eV_per_A": 0.04}}, "top": {"r²SCAN+rVV10": {"a_b_c_A": [5.25, 5.067, 5.067], "volume_per_cation_site_A3": 33.7, "by_element": {"In": {"coordination": 5.9, "bond_A": 2.169, "bader_charge_e": 2.03}, "Hf": {"coordination": 6.3, "bond_A": 2.122, "bader_charge_e": 2.73}, "Zr": {"coordination": 6.3, "bond_A": 2.135, "bader_charge_e": 2.69}, "Nb": {"coordination": 4.9, "bond_A": 1.961, "bader_charge_e": 2.86}, "O": {"coordination": 3.0, "bond_A": 2.107, "bader_charge_e": -1.32}}, "mean_anion_shifts_from_fluorite_A": {"tetragonal_along_a": 0.327, "polar_along_c": -0.109, "antipolar_along_c": -0.088}}, "gap_eV": {"r²SCAN+rVV10": 3.58, "HSE06": 4.67}}}, "with the layers changing roles": {"motion": "The spacer layers turn polar as the polar ones turn into spacers. Halfway is the Pbcn structure, or the tetragonal one where the antipolar shift vanishes.", "barrier_meV_per_formula_unit": {"r²SCAN+rVV10": 60.8, "r²SCAN": 36.6, "PBEsol": 59.2, "LDA": 99.9, "HSE06": 23.3}, "HSE06_along_the_band": {"about": "The r²SCAN+rVV10 top is image 8, where the start is 0. HSE06 was run on each inner image whose r²SCAN+rVV10 energy over the start is positive and exceeds 80% of HSE06's at that top, and its highest counts as its top. Its own path wasn't relaxed.", "energy_by_image_meV_per_formula_unit": {"2": 12.3, "3": 16.6, "4": 9.1, "5": -12.2, "6": -27.0, "7": -8.2, "8": 17.1, "9": 23.3, "10": 16.2}}, "another_way": "In r²SCAN+rVV10 this band keeps an antipolar shift halfway, as the Pbcn structure does. A second band to the same state, begun by the tetragonal structure, has a barrier of 51.0 meV per formula unit. So this route's other values aren't for the lowest way to that state.", "polarisation_uC_per_cm2": {"r²SCAN+rVV10": 53.6, "r²SCAN": 50.5, "PBEsol": 53.7, "LDA": 56.7}, "steepest_slope_as_a_field_there_and_back_MV_per_cm": {"r²SCAN+rVV10": [10.6, 11.2], "r²SCAN": [14.0, 11.4], "PBEsol": [10.4, 11.0]}, "reversed_state's_energy_meV_per_formula_unit": {"r²SCAN+rVV10": -0.6, "r²SCAN": 0.0, "PBEsol": -0.5, "LDA": -0.9}, "no_field": "In LDA the band takes another way, or is too irregular for one.", "antipolar_shift_near_halfway_A": {"r²SCAN+rVV10": 0.39, "r²SCAN": 0.39, "PBEsol": 0.39, "LDA": 0.35}, "r²SCAN+rVV10": {"anions'_mean_travel_against_the_cations_A": 0.57, "effective_charge_of_an_anion_over_that_travel_e": -1.96, "images": {"charge_switched_uC_per_cm2": [0.0, 10.6, 21.7, 31.6, 39.9, 47.8, 52.6, 57.5, 66.5, 75.2, 85.4, 97.0, 107.2], "energy_meV_per_formula_unit": [0.0, 10.6, 34.2, 51.8, 56.8, 51.0, 46.1, 53.2, 60.8, 55.1, 35.4, 9.9, -0.6], "largest_force_left_eV_per_A": 0.06}}, "top": {"r²SCAN+rVV10": {"a_b_c_A": [5.52, 5.003, 5.123], "volume_per_cation_site_A3": 35.37, "by_element": {"In": {"coordination": 5.8, "bond_A": 2.161, "bader_charge_e": 2.02}, "Hf": {"coordination": 5.7, "bond_A": 2.082, "bader_charge_e": 2.73}, "Zr": {"coordination": 5.7, "bond_A": 2.096, "bader_charge_e": 2.7}, "Nb": {"coordination": 5.4, "bond_A": 1.982, "bader_charge_e": 2.89}, "O": {"coordination": 2.8, "bond_A": 2.08, "bader_charge_e": -1.32}}, "mean_anion_shifts_from_fluorite_A": {"tetragonal_along_a": 0.482, "polar_along_c": -0.079, "antipolar_along_c": 0.3}}, "gap_eV": {"r²SCAN+rVV10": 3.87, "HSE06": 4.97}}}, "across the cation planes": {"motion": "The threefold oxygens go on through a plane of cations, by the Pbcm structure. That moves charge the opposite way to the other two routes.", "barrier_meV_per_formula_unit": {"r²SCAN+rVV10": 131.4, "r²SCAN": 143.5, "PBEsol": 132.9, "LDA": 130.4, "HSE06": 159.4}, "polarisation_uC_per_cm2": {"r²SCAN+rVV10": 67.6, "r²SCAN": 69.9, "PBEsol": 67.7, "LDA": 66.9}, "steepest_slope_as_a_field_there_and_back_MV_per_cm": {"r²SCAN+rVV10": [15.8, 14.6], "r²SCAN": [16.6], "PBEsol": [15.0], "LDA": [16.5, 15.2]}, "reversed_state's_energy_meV_per_formula_unit": {"r²SCAN+rVV10": 2.4, "r²SCAN": 2.9, "PBEsol": 2.6, "LDA": 2.0}, "r²SCAN+rVV10": {"anions'_mean_travel_against_the_cations_A": 0.697, "effective_charge_of_an_anion_over_that_travel_e": -2.02, "images": {"charge_switched_uC_per_cm2": [0.0, 8.4, 19.2, 32.8, 48.5, 67.0, 84.5, 101.0, 115.3, 126.7, 135.2], "energy_meV_per_formula_unit": [0.0, 7.9, 35.5, 79.6, 117.4, 131.1, 118.3, 82.1, 39.4, 10.6, 2.4], "largest_force_left_eV_per_A": 0.04}}, "top": {"r²SCAN+rVV10": {"a_b_c_A": [5.26, 4.968, 5.005], "volume_per_cation_site_A3": 32.7, "by_element": {"In": {"coordination": 5.9, "bond_A": 2.161, "bader_charge_e": 2.02}, "Hf": {"coordination": 6.4, "bond_A": 2.128, "bader_charge_e": 2.72}, "Zr": {"coordination": 6.2, "bond_A": 2.129, "bader_charge_e": 2.68}, "Nb": {"coordination": 5.8, "bond_A": 2.01, "bader_charge_e": 2.85}, "O": {"coordination": 3.1, "bond_A": 2.1, "bader_charge_e": -1.32}}, "mean_anion_shifts_from_fluorite_A": {"tetragonal_along_a": 0.366, "polar_along_c": 0.62, "antipolar_along_c": 0.619}}, "gap_eV": {"r²SCAN+rVV10": 3.55, "HSE06": 4.62}}}}, "easiest_uniform_route": {"r²SCAN+rVV10": "by the tetragonal structure or with the layers changing roles (within 2 meV)", "r²SCAN": "with the layers changing roles", "note": "r²SCAN+rVV10 counts the second band with the layers changing roles. The other methods have only the first bands."}, "lowest_free_path_found": {"search": "PET-MAD relaxed 14 paths, towards 3 reversed states. The one that was kept, by its r²SCAN+rVV10 top, began as the route by the tetragonal structure, taken as a moving front. It has 3 high summits in PET-MAD, of which r²SCAN+rVV10 refined 1. No path began from the second, lower band with the layers changing roles, which might have led to a lower one.", "barrier_meV_per_formula_unit": {"r²SCAN+rVV10": 42.0, "r²SCAN": 37.6, "PBEsol": 39.9, "LDA": 40.6}, "r²SCAN+rVV10": {"barrier_eV_per_cell": 1.34, "barrier_over_the_lowest_uniform_one": 0.84, "rows_of_oxygen_at_the_top": {"under a fifth of the way": 0, "on their way": 8, "over four fifths of the way": 0}}, "top": {"r²SCAN+rVV10": {"a_b_c_A": [5.246, 5.065, 5.074], "volume_per_cation_site_A3": 33.7, "by_element": {"In": {"coordination": 5.8, "bond_A": 2.166, "bader_charge_e": 2.03}, "Hf": {"coordination": 6.3, "bond_A": 2.121, "bader_charge_e": 2.73}, "Zr": {"coordination": 6.5, "bond_A": 2.143, "bader_charge_e": 2.7}, "Nb": {"coordination": 4.8, "bond_A": 1.95, "bader_charge_e": 2.85}, "O": {"coordination": 3.0, "bond_A": 2.107, "bader_charge_e": -1.32}}, "mean_anion_shifts_from_fluorite_A": {"tetragonal_along_a": 0.32, "polar_along_c": -0.066, "antipolar_along_c": -0.067}}, "gap_eV": {"r²SCAN+rVV10": 3.65, "HSE06": 4.75}}}, "changes": {"from": "Hf0.5Zr0.5O2, stress-free", "the barrier to uniform reversal by the tetragonal structure, in meV per formula unit": {"r²SCAN+rVV10": -12.3, "r²SCAN": -14.2, "PBEsol": -10.8, "LDA": -8.5, "HSE06": -15.9, "methods_agree_on_the_sign": "yes"}, "the barrier to uniform reversal with the layers changing roles, in meV per formula unit": {"r²SCAN+rVV10": -37.5, "r²SCAN": -33.5, "PBEsol": -38.1, "LDA": -44.8, "HSE06": -31.0, "methods_agree_on_the_sign": "yes"}, "the barrier to uniform reversal across the cation planes, in meV per formula unit": {"r²SCAN+rVV10": -16.8, "r²SCAN": -18.3, "PBEsol": -19.5, "LDA": -17.9, "HSE06": -22.1, "methods_agree_on_the_sign": "yes"}, "the barrier on the lowest free path found, in meV per formula unit": {"methods_agree_on_the_sign": "yes", "note": "The two paths lead to different reversed states, by different routes, which the methods can rank differently."}, "the polarisation that reverses by the tetragonal structure, in μC/cm²": {"r²SCAN+rVV10": -0.4, "r²SCAN": -1.8, "PBEsol": -1.1, "LDA": -0.3, "methods_agree_on_the_sign": "too close to tell"}, "the polarisation that reverses across the cation planes, in μC/cm²": {"r²SCAN+rVV10": 0.3, "r²SCAN": 1.4, "PBEsol": 0.7, "LDA": 0.2, "methods_agree_on_the_sign": "too close to tell"}}, "r²SCAN+rVV10_structure_at_the_top_by_the_tetragonal_structure": {"cell_A": [[10.5, 0.0, 0.0], [0.0, 10.135, 0.0], [0.0, 0.0, 10.134]], "fractional_positions": {"In": "0.9910 0.0023 0.0273; 0.5092 0.2527 0.2762; 0.4973 0.5002 0.5216; 0.7443 0.7538 0.0226", "Hf": "0.9826 0.0037 0.5279; 0.0077 0.2446 0.7864; 0.9960 0.5020 0.5292; 0.0113 0.7543 0.2653; 0.2399 0.2401 0.5329; 0.2376 0.7515 0.5215; 0.5070 0.2482 0.7678; 0.4927 0.5030 0.0207; 0.5032 0.7502 0.2758; 0.7588 0.0090 0.7832; 0.7420 0.2481 0.0310; 0.7461 0.2462 0.5256", "Zr": "0.0009 0.2422 0.2788; 0.0005 0.4989 0.0307; 0.0120 0.7480 0.7770; 0.2595 0.0056 0.2740; 0.2565 0.0040 0.7759; 0.2486 0.2417 0.0300; 0.2531 0.4942 0.7736; 0.2513 0.7471 0.0241; 0.5019 0.0060 0.0273; 0.4949 0.0035 0.5233; 0.7535 0.9939 0.2725; 0.7477 0.7492 0.5229", "Nb": "0.2539 0.4967 0.2813; 0.5003 0.7444 0.7729; 0.7540 0.5080 0.2715; 0.7605 0.5080 0.7760", "O": "0.1480 0.1232 0.1567; 0.0985 0.1197 0.4057; 0.1403 0.1145 0.6525; 0.1101 0.1163 0.9024; 0.0901 0.3647 0.1440; 0.1661 0.3695 0.3880; 0.0892 0.3630 0.6400; 0.1594 0.3606 0.8882; 0.1616 0.6162 0.1549; 0.0940 0.6152 0.3960; 0.1522 0.6151 0.6460; 0.1025 0.6154 0.9034; 0.0996 0.8552 0.1184; 0.1601 0.8611 0.3695; 0.0813 0.8554 0.6168; 0.1727 0.8499 0.8636; 0.3966 0.1392 0.1481; 0.3481 0.1294 0.4068; 0.3941 0.1324 0.6515; 0.3579 0.1230 0.9020; 0.3284 0.4080 0.1264; 0.4068 0.4041 0.3647; 0.3401 0.3814 0.6330; 0.4120 0.3804 0.8827; 0.4100 0.6473 0.1322; 0.3362 0.6389 0.3789; 0.4029 0.6434 0.6421; 0.3525 0.6272 0.8877; 0.3451 0.8969 0.1228; 0.4087 0.8869 0.3794; 0.3313 0.8936 0.6224; 0.4170 0.8760 0.8742; 0.6492 0.1116 0.1471; 0.6039 0.1313 0.4106; 0.6451 0.1114 0.6546; 0.6056 0.1372 0.9045; 0.5863 0.3579 0.1147; 0.6751 0.3742 0.3716; 0.5924 0.3501 0.6200; 0.6681 0.3822 0.8751; 0.6548 0.6051 0.1436; 0.6025 0.6246 0.3923; 0.6603 0.6111 0.6521; 0.5942 0.6273 0.8873; 0.5961 0.8673 0.1448; 0.6522 0.8735 0.3955; 0.5781 0.8480 0.6365; 0.6538 0.8800 0.8878; 0.8891 0.1367 0.1527; 0.8483 0.1149 0.4046; 0.8947 0.1433 0.6499; 0.8535 0.1414 0.8993; 0.8364 0.3857 0.1489; 0.9132 0.3638 0.4089; 0.8351 0.3970 0.6453; 0.9117 0.3875 0.8905; 0.9065 0.6198 0.1579; 0.8433 0.6109 0.4001; 0.9024 0.6387 0.6436; 0.8496 0.6293 0.8924; 0.8536 0.8755 0.1441; 0.9058 0.8670 0.3918; 0.8265 0.8996 0.6271; 0.9139 0.8920 0.8679"}}, "run_times": ["tighter r²SCAN+rVV10 relaxations of the phases in our DFT code, 15 runs (96 atoms): 56 to 341 s each on 8 vCPUs (AMD EPYC, Intel Xeon).", "one route's r²SCAN+rVV10 relaxations and elastic bands in our DFT code, with starts and steps from PET-MAD, 4 runs (96 atoms): 634 to 1,004 s each on 8 vCPUs (AMD EPYC).", "a search for paths with PET-MAD, and its r²SCAN+rVV10 saddles in our DFT code, 2 runs (96 atoms): 945 to 2,225 s each on 16 vCPUs (AMD EPYC, Intel Xeon).", "r²SCAN+rVV10 single points in our DFT code, with a search for lower electronic states and Bader charges (96 atoms): 1,703 s on 16 vCPUs (Intel Xeon).", "the phases, bands and saddle relaxed again in r²SCAN, in our DFT code, with steps from PET-MAD (96 atoms): 2,708 s on 8 vCPUs (Intel Xeon).", "tighter r²SCAN relaxations of the phases in our DFT code (96 atoms): 219 s on 8 vCPUs (AMD EPYC).", "r²SCAN single points in our DFT code, with a search for lower electronic states (96 atoms): 1,140 s on 16 vCPUs (Intel Xeon).", "the phases, bands and saddle relaxed again in PBEsol, in our DFT code, with steps from PET-MAD (96 atoms): 1,720 s on 8 vCPUs (AMD EPYC 9755).", "tighter PBEsol relaxations of the phases in our DFT code (96 atoms): 620 s on 8 vCPUs (Intel Xeon).", "PBEsol single points in our DFT code, with a search for lower electronic states (96 atoms): 72 s on 16 vCPUs (AMD EPYC 9R45).", "the phases, bands and saddle relaxed again in LDA, in our DFT code, with steps from PET-MAD (96 atoms): 2,771 s on 8 vCPUs (AMD EPYC 9755).", "tighter LDA relaxations of the phases in our DFT code (96 atoms): 334 s on 8 vCPUs (AMD EPYC).", "LDA single points in our DFT code, with a search for lower electronic states (96 atoms): 122 s on 16 vCPUs (Intel Xeon).", "HSE06 single points in our DFT code, with a search for lower electronic states, 2 runs (96 atoms): 78 to 106 s each on one H100.", "r²SCAN+rVV10 single points in our DFT code, with a search for lower electronic states and Berry phases (96 atoms): 1,043 s on 16 vCPUs (AMD EPYC).", "r²SCAN single points in our DFT code, with a search for lower electronic states and Berry phases (96 atoms): 1,240 s on 16 vCPUs (AMD EPYC).", "PBEsol single points in our DFT code, with a search for lower electronic states and Berry phases (96 atoms): 371 s on 16 vCPUs (Intel Xeon).", "LDA single points in our DFT code, with a search for lower electronic states and Berry phases (96 atoms): 674 s on 16 vCPUs (Intel Xeon).", "r²SCAN+rVV10 single points in our DFT code, with a search for lower electronic states, 3 runs (96 atoms): 87 to 389 s each on 16 vCPUs (AMD EPYC, Intel Xeon)."]}